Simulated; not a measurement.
{"formula": "MnPd3", "space_group": "I4/mmm", "property": "orbital make-up of the electronic states", "method": {"name": "r²SCAN, with Löwdin's projections of the states", "program": "our DFT code", "known_error": "In our tests on 61 crystals, our DFT code and VASP agreed within 0.05 eV on a centre and 1 point on a share nine times in ten, but another choice of orbitals often changes a share by 10 to 60% of itself, and typically moves a centre by 0.1 eV, or by 0.3 for an early metal's d and 0.7 for a metal's p."}, "notes": ["Our DFT code projects the states on free atoms' orbitals, made orthogonal by Löwdin's method, and our own script averages over energy, so counts and shares are approximate.", "A shell's centre is the mean energy of the middle 80% of its filled states, over all its element's atoms, and its marks are the means around their 10% and 90% points. Its count includes its share of the bonds, so a formally empty shell has one too.", "Energies are from the Fermi level, and states are counted down to −12 eV. A shell may have gaps between its marks, so its centre is a mean and needn't be a level. Weight in a distant band can pull a mark far out, and the centre too.", "Densities of states are of both spins, and are converged to about 5%, except beside narrow peaks and in dips. Those at the Fermi level are averaged over about 0.1 eV, so beside a steep edge they take in its tail.", "The rest of the states lies in shells that aren't named, such as most elements' outer s, or in no orbital, as between the atoms. Most metals' empty p shells aren't projected on, so their neighbours' counts and shares take in part of that weight.", "The remaining notes are on the crystal's structure and ground state.", "A crystal with this formula and space group has been made, but this one began from another, predicted structure, and needn't have the same arrangement of atoms.", "r²SCAN can give a metal moments that are too large, or that the real one lacks, and can choose the wrong order."], "structure": {"cell": {"a": 3.909, "c": 7.81}, "sites": [["Mn", "2a", 0, 0, 0], ["Pd", "2b", 0, 0, 0.5], ["Pd", "4d", 0, 0.5, 0.25]], "relaxed_in": "r²SCAN", "starting_structure": "a calculated one from the Alexandria database"}, "values": {"filled_shells": {"Mn 3d": {"electrons_per_atom": 5.4, "centre_eV": -3.12, "lower_mark_eV": -4.8, "upper_mark_eV": -1.3}, "Pd 4d": {"electrons_per_atom": 9.4, "centre_eV": -2.68, "lower_mark_eV": -4.7, "upper_mark_eV": -0.7}}, "states_at_the_fermi_level_per_eV_per_atom": 0.65, "mean_states_per_eV_per_atom_in_ranges_from_the_fermi_level": {"−1.5 to 0 eV": 1.37, "−0.3 to 0 eV": 0.86, "0 to 0.3 eV": 0.57, "0 to 1.5 eV": 0.32}, "shares_at_the_fermi_level_percent": {"Pd 4d": 68, "Mn 3d": 8, "the rest": 24}, "states_at_the_fermi_level_per_eV_per_atom_of_its_element": {"Mn 3d": 0.2, "Pd 4d": 0.59}}, "ground_state": {"method": "r²SCAN", "program": "our DFT code", "energy_above_hull_meV_per_atom": 15, "magnetic_order": "antiferromagnetic"}, "notes_on_the_results": {"notes": ["Within 1.5 eV of the Fermi level the density of states, per eV and atom and averaged over about 0.1 eV, is highest (2.05) at −1.45 eV. Within 1.5 eV of the Fermi level it is lowest (0.14) at +1.20 eV.", "The remaining notes are on the crystal's structure and ground state.", "The crystal lies 15 meV per atom above another structure of this formula, a measured one (COD 1523902) in space group I4/mmm too but with its atoms arranged differently."]}, "run_times": {"this_property": ["Our DFT code, r²SCAN single point with density of states (8 atoms, 405 k-points, 2,601-point k-mesh for the density of states, spin-polarised): 20 s on 16 vCPUs (AMD EPYC)."]}}